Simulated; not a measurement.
{"formula": "MnNi4Zn7", "space_group": "P-1", "property": "plasma frequency and Fermi velocity", "method": {"name": "r²SCAN", "program": "The DFT code and BoltzTraP2 26.3.1", "known_error": "In our tests on 28 metals, its plasma frequencies missed the measured ones by 13% in the median and were mostly too high, most of all in the magnets Fe and FeSn, at 1.7 and 2.6 times the measured."}, "notes": ["BoltzTraP2 interpolated the bands from 8506 irreducible k-points. The sums over the Fermi surface are at 300 K, without spin–orbit coupling. The plasma frequency is Drude's, unscreened. All electrons are taken to have one mean free path λ, which isn't calculated. Correlations that make electrons heavier are left out.", "These are the figures of the magnetic order that is given, and can change much with that order.", "The remaining notes are on the crystal's structure and ground state.", "r²SCAN can give a metal moments that are too large, or that the real one lacks, and can choose the wrong order."], "structure": {"cell": {"a": 4.554, "b": 5.161, "c": 6.828, "alpha": 78.43, "beta": 71.45, "gamma": 89.48}, "sites": [["Mn", "1a", 0, 0, 0], ["Ni", "2i", 0.169, 0.4218, 0.3261], ["Ni", "2i", 0.324, 0.8417, 0.6719], ["Zn", "1c", 0, 0.5, 0], ["Zn", "2i", 0.1754, 0.9133, 0.3461], ["Zn", "2i", 0.3273, 0.3421, 0.6523], ["Zn", "2i", 0.4977, 0.2534, 0.0082]], "relaxed_in": "r²SCAN", "starting_structure": "a calculated one from the Alexandria database"}, "values": {"plasma_frequency_eV": 3.62, "rms_fermi_velocity_1e5_m_per_s": 3.68, "resistivity_times_mean_free_path_1e-16_ohm_m2": 15.0, "lowest_plasma_frequency_eV": 3.3, "highest_plasma_frequency_eV": 3.92, "resistivity_times_mean_free_path_along_best_axis_1e-16_ohm_m2": 12.9, "resistivity_times_mean_free_path_along_worst_axis_1e-16_ohm_m2": 18.2}, "ground_state": {"method": "r²SCAN", "program": "dft", "energy_above_hull_meV_per_atom": 99, "magnetic_order": "antiferromagnetic"}, "notes_on_the_results": {"notes": ["The plasma frequency is 3.92 eV at 19° from [101], 3.60 at 11° from [11−1] and 3.30 at 16° from [1−1−1], with a root mean square of 3.62. On their own k-mesh, these sums have 0.46 states per eV and atom at the Fermi level.", "The resistivity times λ is 12.9 × 10⁻¹⁶ Ω m² at 24° from a, 14.7 at 6° from [11−1] and 18.2 at 13° from [1−1−1], with a harmonic mean of 15.0."]}, "run_times": {"this_property": ["r²SCAN single point with band energies, 42 runs (24 atoms, 336 k-points, spin-polarised): from 96 s (bands at 370 k-points) to 6.1 min (bands at 334 k-points) on 16 vCPUs, summing to 2.5 h.", "BoltzTraP2, band interpolation and Boltzmann transport, 4 runs (24 atoms, 22 bands): from 3 s (142 irreducible k-points) to 63 s (3,004 irreducible k-points) on 4 vCPUs, summing to 77 s.", "BoltzTraP2, band interpolation and Boltzmann transport (24 atoms, 22 bands, 8,506 irreducible k-points): 5.0 min on 32 vCPUs (AMD EPYC).", "Together these used 42 vCPU-hours."]}}